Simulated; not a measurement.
{"formula": "Tl2PuTe3", "space_group": "C2/m", "property": "magnetic ground state among collinear orders", "method": {"name": "r²SCAN+rVV10", "program": "dft", "known_error": "On compounds of Ce, Yb and the actinides in our tests, it told rightly whether a magnet has a net moment or is an antiferromagnet in 29 of 41, and gave moments to 30 of 43 that have no magnetic order."}, "notes": ["The moments are spins alone, and a site's is that within a sphere whose radius is about 0.4 of its atom's shortest bond.", "A label such as Te1 counts that element's sites, in the structure's order.", "The values with spin–orbit coupling rest on a further run, with no atom moved and the spins started along c. All the others leave it out. A small change in an actinide's spin doesn't show that the coupling matters little.", "A partly filled 5f shell has several states in r²SCAN, and a calculation can end in one that is up to 0.1 eV per atom above the lowest, with another gap and another ranking of the magnetic orders. In our tests, r²SCAN's volumes for metals with moments on plutonium ran from 6% too small to 10% too large.", "The moments on plutonium are the spins alone, without the orbital moment, which opposes the spin and is usually as large or larger. The real moments on plutonium, and their order, may be quite different, and in many such metals they vanish. With five 5f electrons plutonium's real moment is about 1 μB at most, and with six it is zero, so a larger spin here doesn't mean a larger real moment.", "DFT can miss strong correlation in the 5f bands of plutonium, so the real states at the Fermi level may be quite different.", "r²SCAN+rVV10 can give a metal moments that are too large, or that the real one lacks, and can choose the wrong order."], "caution": "Some of these results are doubtful; see the notes after them.", "values": {"magnetic_order": "antiferromagnetic", "kind_of_order_is_decided_in_this_method": true, "net_moment_μB_per_formula_unit": 0.0, "site_moments_μB": {"Pu": [4.68, -4.68], "Te1": [0.14, -0.14], "Te2": [0.13, -0.13]}, "with_spin_orbit": {"sizes_of_spin_moments_μB": {"Pu": 4.45}}, "without_it_on_the_same_k_points": {"sizes_of_spin_moments_μB": {"Pu": 4.68}}, "list_of_orders": [{"order": "the ground state's order (spins opposed in none of the Pu–Pu pairs at 4.48 Å, none at 4.71 Å and all at 8.21 Å)", "energy_meV_per_magnetic_atom": -23}, {"order": "spins opposed in none of the Pu–Pu pairs at 4.48 Å, all at 4.71 Å and all at 8.21 Å", "energy_meV_per_magnetic_atom": -16.7}, {"order": "spins opposed in none of the Pu–Pu pairs at 4.48 Å, all at 4.71 Å and none at 8.21 Å", "energy_meV_per_magnetic_atom": -8.9}, {"order": "spins opposed in half of the Pu–Pu pairs at 4.48 Å, none at 4.71 Å and none at 8.21 Å", "energy_meV_per_magnetic_atom": -7.7}, {"order": "parallel spins", "energy_meV_per_magnetic_atom": 0}, {"order": "spins opposed in all of the Pu–Pu pairs at 4.48 Å, none at 4.71 Å and all at 8.21 Å", "energy_meV_per_magnetic_atom": 0.2}]}, "structure": {"cell": {"a": 7.841, "b": 13.765, "c": 8.216, "beta": 107.93}, "sites": [["Tl", "2a", 0, 0, 0], ["Tl", "2d", 0, 0.5, 0.5], ["Tl", "4g", 0, 0.3454, 0], ["Pu", "4h", 0, 0.1709, 0.5], ["Te", "4i", 0.2104, 0, 0.712], ["Te", "8j", 0.2428, 0.1801, 0.2698]], "relaxed_in": "r²SCAN+rVV10", "starting_structure": "a calculated one from the Alexandria database"}, "ground_state": {"method": "r²SCAN+rVV10", "program": "dft", "energy_above_hull_meV_per_atom": 45}, "notes_on_the_results": {"notes": ["By their coarse meshes of k-points, the list's energies can be several meV off.", "Spins are parallel out to 7.92 Å, and opposed in all of the Pu–Pu pairs at 8.22 Å and in all at 8.23 Å. The spins form alternating (001) layers, 7.8 Å apart.", "This is the lowest state found from 12 collinear starts. The list's distances and energies, per Pu, are from rougher runs with fewer k-points, on the structure relaxed from parallel spins. With the two compared states relaxed and with the full k-points, this state lies 12.0 meV per Pu below parallel spins. The list leaves out further states, from −5.7 up."]}}